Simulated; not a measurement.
{"formula": "YSc2Al9", "space_group": "P4/mmm", "property": "relaxed structure and formation energy", "method": {"name": "r²SCAN", "program": "dft", "known_error": "On alloys and other crystals with few anions or none in our tests, it missed measured formation enthalpies by 0.05 eV per atom and volumes by 1.5% on average. Its competing phases and elements may have used any of our builds. Put on one zero, their energies agreed within 0.13 meV per atom in nine of ten, but about one magnetic run in fifty ended in another state."}, "notes": ["A learned potential took the relaxation's first steps, and DFT finished it. No distortion of lower symmetry was looked for, except any that an order of spins or orbitals brings, so the crystal may be unstable against one.", "The hull is built from a list of measured and predicted phases of these elements, in the same method. Most of those were relaxed by a learned potential and then loosely by DFT, which in a few left the potential's cell as it was.", "In our tests the cohesive energies of 22 transition metals missed by 0.4 eV per atom on average, and a compound carries its elements' errors in proportion.", "The states at the Fermi level are averaged over about 0.1 eV.", "A label such as Al1 counts that element's sites, in the structure's order.", "The formation energy is relative to hcp Y (ferromagnetic in r²SCAN, unlike the real metal; the moments lower that metal by about 40 meV per Y atom), hcp Sc (ferromagnetic in r²SCAN, unlike the real metal; the moments lower that metal by about 40 meV per Sc atom) and fcc Al.", "Our list of phases has no other structure of this formula, so none was compared."], "structure": {"cell": {"a": 4.143, "c": 12.409}, "sites": [["Y", "1a", 0, 0, 0], ["Sc", "2g", 0, 0, 0.3369], ["Al", "1c", 0.5, 0.5, 0], ["Al", "2e", 0, 0.5, 0.5], ["Al", "2h", 0.5, 0.5, 0.3361], ["Al", "4i", 0, 0.5, 0.1742]], "relaxed_in": "r²SCAN", "before_relaxation": {"source": "a calculated one from the Alexandria database", "space_group": "P4/mmm", "cell": {"a": 4.159, "c": 12.453}, "sites": [["Y", "1a", 0, 0, 0], ["Sc", "2g", 0, 0, 0.337], ["Al", "1c", 0.5, 0.5, 0], ["Al", "2e", 0, 0.5, 0.5], ["Al", "2h", 0.5, 0.5, 0.3359], ["Al", "4i", 0, 0.5, 0.1744]]}}, "values": {"formation_energy_eV_per_atom": -0.461, "energy_above_hull_meV_per_atom": 15, "cohesive_energy_eV_per_atom": 4.17, "band_gap_eV": 0.0, "states_at_fermi_level_per_eV_per_atom": 0.29, "unenhanced_sommerfeld_coefficient_mJ_per_K2_per_mol_of_atoms": 0.68, "density_g_per_cm3": 3.29, "volume_Å3_per_atom": 17.75, "magnetic_order": "none", "dimensions_of_bonding": 3, "is_polar": false, "nearest_neighbours_Å": {"Al–Al": 2.89, "Sc–Al": 2.89, "Y–Al": 2.93}, "neighbours": {"Y": "12 Al (4 at 2.93 and 8 at 2.99 Å) [cuboctahedron]", "Sc": "12 Al (4 at 2.89, 4 at 2.90 and 4 at 2.93 Å) [cuboctahedron]", "Al1": "4 Y at 2.93 Å and 8 Al at 2.99 Å [cuboctahedron]", "Al2": "4 Sc at 2.90 Å and 8 Al (4 at 2.90 and 4 at 2.93 Å) [cuboctahedron]", "Al3": "8 Al (4 at 2.89 and 4 at 2.90 Å) and 4 Sc at 2.93 Å [cuboctahedron]", "Al4": "8 Al (2 at 2.89, 4 at 2.93 and 2 at 2.99 Å), 2 Sc at 2.89 Å and 2 Y at 2.99 Å [cuboctahedron]"}, "lowest_mixture_of_other_formulas": [{"formula": "ScAl3", "space_group": "Pm-3m", "share_of_atoms": 0.667, "formation_energy_eV_per_atom": -0.481, "structure_is_from": "the Materials Project"}, {"formula": "YAl3", "space_group": "P6_3/mmc", "share_of_atoms": 0.333, "formation_energy_eV_per_atom": -0.468, "structure_is_from": "the Materials Project"}], "energy_above_that_mixture_meV_per_atom": 15}, "notes_on_the_results": {"notes": ["The relaxed crystal is itself among the listed phases, one from Alexandria.", "No lower state came from starting with parallel or opposed spins."]}, "run_times": {"relaxation_and_ground_state": ["The learned potential PET-MAD, first guess at the structure, which DFT may not use (12 atoms): 10 s on 4 vCPUs (AMD EPYC).", "r²SCAN single point, 6 runs (12 atoms): from 7 s (144 k-points, light settings) to 17 s (144 k-points, spin-polarised, light settings) on 4 vCPUs (AMD EPYC), summing to 70 s.", "r²SCAN single point, 4 runs (24 atoms, 72 k-points, spin-polarised, light settings): 8 to 12 s each on 16 vCPUs (AMD EPYC), summing to 39 s.", "r²SCAN relaxation (12 atoms, 243 k-points, 5 steps): 8 s on 16 vCPUs (AMD EPYC).", "r²SCAN single point with band energies (12 atoms, 196 k-points, bands at 121 k-points): 9 s on 16 vCPUs (Intel Xeon).", "Together these used 20 vCPU-minutes."]}}